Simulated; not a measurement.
{"formula": "CoC4O4·4H2O", "space_group": "C2/c", "property": "refractive index and optical absorption", "method": {"name": "r²SCAN+U+rVV10 by independent particles, moved to HSE06's gap, without excitons, local fields, phonons or spin–orbit coupling", "program": "dft", "known_error": "We have no test on magnets, and in our tests on 54 other crystals with direct gaps over 1.2 eV, it missed the refractive index measured below the gap by 3% on average."}, "notes": ["In a magnet one shift for all transitions is crude, and those within an ion's own shell, which colour many such crystals, are missing. Local fields would lower the index and the absorption most for light polarised perpendicular to its chains.", "The onsets share the error of HSE06's gap. In our tests on 44 magnetic insulators of 3d metals, HSE06 missed the measured gap, mostly an edge of absorption, by 0.7 eV on average, and was usually too wide.", "Coordinates of k are in the reciprocal axes of the conventional cell.", "The remaining notes are on the crystal's structure and ground state.", "In our tests on oxides, the gap in r²SCAN with a U missed measured ones by 0.5 eV on average, and was about as often too wide as too narrow.", "r²SCAN+U+rVV10 can choose the wrong magnetic order, or give one to a crystal that really has none."], "caution": "The crystal's structure or ground state is in some doubt; see the notes after the results.", "structure": {"cell": {"a": 8.705, "b": 13.461, "c": 6.577, "beta": 99.26}, "sites": [["Co", "4c", 0.25, 0.25, 0], ["H", "8f", 0.1012, 0.2498, 0.6089], ["H", "8f", 0.1374, 0.125, 0.2468], ["H", "8f", 0.1497, 0.0653, 0.0495], ["H", "8f", 0.2027, 0.1517, 0.6238], ["C", "8f", 0.0252, 0.425, 0.9968], ["C", "8f", 0.1168, 0.483, 0.5028], ["O", "8f", 0.0501, 0.3336, 0.9931], ["O", "8f", 0.1205, 0.1312, 0.0979], ["O", "8f", 0.1858, 0.2139, 0.6938], ["O", "8f", 0.2568, 0.4607, 0.5048]], "relaxed_in": "r²SCAN+U+rVV10 (U = 2.3 eV on Co)", "starting_structure": "a measured one from the Crystallography Open Database"}, "values": {"refractive_index_at_long_wavelengths": 1.74, "electronic_permittivity": 3.03, "refractive_index_at_589_nm": 1.8, "refractive_index_at_589_nm_by_polarisation": {"perpendicular to the ab plane": 1.52, "along a": 1.9, "along b": 1.95}, "birefringence_at_long_wavelengths": 0.364, "birefringence_at_589_nm": 0.432, "abbe_number": 16, "onset_of_direct_absorption_at_1_per_μm_eV": 3.51, "onset_above_band_gap_eV": 0.1, "onset_of_direct_absorption_at_10_per_μm_eV": 4.22, "direct_absorption_at_589_nm_per_μm": 0, "efficiency_of_an_ideal_solar_cell_0.5_μm_thick_by_direct_absorption_percent": 1.0}, "ground_state": {"method": "r²SCAN+U+rVV10", "program": "dft", "energy_above_hull_meV_per_atom": 148, "magnetic_order": "antiferromagnetic", "kind_of_order_is_decided_in_this_method": false}, "notes_on_the_results": {"notes": ["Every transition is moved up by 0.72 eV, which makes the least direct gap 3.41 eV, as in HSE06. That is also its band gap.", "The transition across r²SCAN+U+rVV10's least direct gap, at the zone-boundary point k = (0, 1, 0), is weak: its Kane energy 2|p|²/m is 0.07 eV, as a mean over polarisations. The first transition at that point whose mean Kane energy is 1 eV or more lies 1.04 eV higher.", "Some polarisation reaches 1 per μm at 3.47 eV, and at 4.41 eV all of them do, a spread of 0.94 eV. The first polarisation lies along b and the last perpendicular to the ab plane, 90° apart.", "Up to 10 eV, the mean ε₂, smoothed, has peaks of 7.5 at 4.7 eV, 0.58 at 6.0 eV and 2.0 at 7.9 eV.", "The remaining notes are on the crystal's structure and ground state.", "The magnetic order is undecided, since the lowest states are too close to rank with confidence.", "The gap depends on the order: in r²SCAN+U+rVV10 and on the same k-points, another state, with a net moment of 3.0 μB per formula unit, has a gap that is 0.09 eV narrower."]}, "run_times": {"this_property": ["HSE06 single point with band energies (42 atoms, 24 k-points, bands at 4 k-points, spin-polarised): 2.1 min on 16 vCPUs (AMD EPYC).", "r²SCAN+U+rVV10 single point with independent-particle optics, 2 runs (42 atoms, 120 k-points, spin-polarised): 3.0 min (1 k-point for the optics, 68 empty bands) and 33 min (107 empty bands) on 16 vCPUs (AMD EPYC).", "Together these used 10 vCPU-hours."]}}